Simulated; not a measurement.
{"formula": "AgNiF5", "space_group": "C2/c", "property": "refractive index and optical absorption", "method": {"name": "r²SCAN+U by independent particles, moved to HSE06's gap, without excitons, local fields, phonons or spin–orbit coupling", "program": "dft", "known_error": "We have no test on magnets, and in our tests on 54 other crystals with direct gaps over 1.2 eV, it missed the refractive index measured below the gap by 3% on average."}, "notes": ["In a magnet one shift for all transitions is crude, and those within an ion's own shell, which colour many such crystals, are missing.", "The onsets share the error of HSE06's gap. In our tests on 44 magnetic insulators of 3d metals, HSE06 missed the measured gap, mostly an edge of absorption, by 0.7 eV on average, and was usually too wide.", "The remaining notes are on the crystal's structure and ground state.", "A non-collinear magnetic order, of which none was calculated, may be lower.", "In our tests on five chlorides and bromides, the gap in r²SCAN with a U was up to 1.5 eV too narrow. We have tested no fluoride, whose gap may be several eV too narrow.", "r²SCAN+U can choose the wrong magnetic order, or give one to a crystal that really has none."], "values": {"refractive_index_at_long_wavelengths": 2.3, "electronic_permittivity": 5.28, "refractive_index_at_589_nm": 2.46, "refractive_index_at_589_nm_by_polarisation": {"at 54° from c": 1.74, "at 32° from a": 2.15, "along b": 3.24}, "birefringence_at_long_wavelengths": 1.152, "birefringence_at_589_nm": 1.508, "abbe_number": null, "onset_of_direct_absorption_at_1_per_μm_eV": 1.49, "onset_above_band_gap_eV": 0.01, "onset_of_direct_absorption_at_10_per_μm_eV": 1.55, "direct_absorption_at_589_nm_per_μm": 19, "efficiency_of_an_ideal_solar_cell_0.5_μm_thick_by_direct_absorption_percent": 31.9}, "structure": {"cell": {"a": 7.083, "b": 7.5, "c": 7.498, "beta": 112.05}, "sites": [["Ag", "4a", 0, 0, 0], ["Ni", "4b", 0, 0.5, 0], ["F", "4e", 0, 0.4412, 0.25], ["F", "8f", 0.0374, 0.2483, 0.9493], ["F", "8f", 0.1996, 0.0503, 0.3827]], "relaxed_in": "r²SCAN+U (U = 2.4 eV on Ni)", "starting_structure": "a calculated one, made by putting other elements into a structure from the Materials Project or the Crystallography Open Database and relaxing it with the learned potential PET-OMat"}, "ground_state": {"method": "r²SCAN+U", "program": "dft", "energy_above_hull_meV_per_atom": 9, "magnetic_order": "antiferromagnetic"}, "notes_on_the_results": {"notes": ["Every transition is moved up by 0.72 eV, which makes the least direct gap 1.49 eV, as in HSE06. That is also its band gap, to within 0.02 eV.", "The transition across r²SCAN+U's least direct gap is weak: its Kane energy 2|p|²/m is 0.15 eV, as a mean over polarisations. Several states lie at each end, and the Kane energy is summed over those at one end. The first transition at that point whose mean Kane energy is 1 eV or more lies 0.82 eV higher. But absorption is strong just above that gap, so the transition across the least direct gap doesn't describe the edge.", "Some polarisation reaches 1 per μm at 1.49 eV, and at 1.57 eV all of them do, a spread of 0.09 eV. The first polarisation lies along b and the last at 46° from c, 90° apart.", "Up to 8 eV, the mean ε₂, smoothed, has peaks of 6.7 at 1.8 eV, 6.8 at 2.3 eV and 3.4 at 5.9 eV.", "Light of 589 nm lies above the direct gap, so the index there is the real part of a complex one, which we haven't tested and which can change fast with the wavelength. The mean index doesn't rise from 656 nm to 486, where it is 2.40 and 1.54, so it has no Abbe number.", "Sunlight (AM1.5G) offers 29.7 mA/cm² above the band gap of 1.48 eV, of which a film 500 nm thick on a mirror, with no reflection at its front, absorbs 29.4. With only the radiative loss of a perfect absorber with that gap, a film's efficiency would be 31.9%."]}, "run_times": {"this_property": ["HSE06 single point with band energies (28 atoms, 3×3×3 k-mesh, bands at 10 k-points, spin-polarised): 2.4 min on 16 vCPUs (AMD EPYC).", "r²SCAN+U single point with independent-particle optics, 2 runs (28 atoms, 120 k-points, spin-polarised): 68 s (1 k-point for the optics, 56 empty bands) and 25 min (101 empty bands) on 16 vCPUs (AMD EPYC).", "Together these used 7.7 vCPU-hours."]}}